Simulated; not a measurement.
{"series": "on bare β-Si₃N₄(0001): MCl₃ dissociates at its bond to Cl", "what_changes": "the central atom M", "about": "These values are gathered from the members' own records, and the series may have further members that aren't given here. A pair of members is compared in the methods that have both. The methods disagree on it if two put it in opposite orders, each by more than any stated margin, and it's otherwise too close to tell if one is within that margin. Signs are counted likewise. A percentage is null where the mean size is within the margin. Agreement between methods doesn't show that they're right.", "quantities": [{"quantity": "the adsorption energy, in eV", "methods_and_checks": ["Plane-wave PAW DFT on slabs in VASP 6.6.1, with no zero-point terms. A learned potential proposed the structures, r²SCAN+rVV10 converged them, and any other method is a single point on those. This sort of step missed our check against measurements. Against 2 measured activation energies of water's and methanol's sticking on Si(001), with zero-point terms added, r²SCAN+rVV10 was off by 0.45 eV on average (123% of their mean size), and too low in each. On the same structures the error was 0.27 eV (74%) in HSE06-D3(BJ), 0.33 eV (92%) in rev-vdW-DF2, 0.15 eV (40%) in RPBE. An apparent activation energy of sticking is only a rough measure of the saddle's energy from the gas. No precursor was checked. These checks, and any counts of repeated searches, are from calculations in our DFT code, another code. On our DFT code's structures for 81 cases, VASP's barriers and energies differed from that code's by a mean 0.016 eV in r²SCAN+rVV10 (1.4% of their mean size), by 0.009 eV or less in HSE06-D3(BJ) and RPBE (under 1%), and by 0.031 eV in rev-vdW-DF2 (3%). In the 38 quickest of 64 cases that were repeated whole, r²SCAN+rVV10's values differed by a median 0.013 eV (1%). But three of those searches ended with another path or site, and had values up to fourfold, or 1.5 eV, apart. RPBE has no dispersion term, so can put a state that dispersion binds, as it does a large adsorbed molecule, far too high. The methods' agreement is therefore also counted without it."], "members": [{"member": "Al (monomer)", "note": "Its own record lists a doubt.", "r²SCAN+rVV10": -4.25, "HSE06-D3(BJ)": -4.52, "rev-vdW-DF2": -3.91, "RPBE": -2.68}, {"member": "B", "r²SCAN+rVV10": -1.79, "HSE06-D3(BJ)": -2.03, "rev-vdW-DF2": -1.68, "RPBE": -0.46}], "agreement": {"margin": 0.03, "all methods but RPBE": {"on_each_member's_sign": {"agree": 2, "disagree": 0}, "on_each_pair's_order": {"agree": 1, "disagree": 0}}, "all methods": {"on_each_member's_sign": {"agree": 2, "disagree": 0}, "on_each_pair's_order": {"agree": 1, "disagree": 0}}, "HSE06-D3(BJ) against r²SCAN+rVV10": {"on_each_member's_sign": {"agree": 2, "disagree": 0}, "on_each_pair's_order": {"agree": 1, "disagree": 0}, "mean_difference": -0.255, "mean_absolute_difference_as_percent_of_the_mean_size": 8.4, "mean_absolute_difference_in_changes_between_members_as_percent_of_their_mean_size": 1.2}, "rev-vdW-DF2 against r²SCAN+rVV10": {"on_each_member's_sign": {"agree": 2, "disagree": 0}, "on_each_pair's_order": {"agree": 1, "disagree": 0}, "mean_difference": 0.225, "mean_absolute_difference_as_percent_of_the_mean_size": 7.5, "mean_absolute_difference_in_changes_between_members_as_percent_of_their_mean_size": 9.3}, "RPBE against r²SCAN+rVV10": {"on_each_member's_sign": {"agree": 2, "disagree": 0}, "on_each_pair's_order": {"agree": 1, "disagree": 0}, "mean_difference": 1.45, "mean_absolute_difference_as_percent_of_the_mean_size": 48.0, "mean_absolute_difference_in_changes_between_members_as_percent_of_their_mean_size": 9.8}}}, {"quantity": "the reaction energy, in eV", "methods_and_checks": ["Plane-wave PAW DFT on slabs in VASP 6.6.1, with no zero-point terms. A learned potential proposed the structures, r²SCAN+rVV10 converged them, and any other method is a single point on those. This sort of step missed our check against measurements. Against 2 measured activation energies of water's and methanol's sticking on Si(001), with zero-point terms added, r²SCAN+rVV10 was off by 0.45 eV on average (123% of their mean size), and too low in each. On the same structures the error was 0.27 eV (74%) in HSE06-D3(BJ), 0.33 eV (92%) in rev-vdW-DF2, 0.15 eV (40%) in RPBE. An apparent activation energy of sticking is only a rough measure of the saddle's energy from the gas. No precursor was checked. These checks, and any counts of repeated searches, are from calculations in our DFT code, another code. On our DFT code's structures for 81 cases, VASP's barriers and energies differed from that code's by a mean 0.016 eV in r²SCAN+rVV10 (1.4% of their mean size), by 0.009 eV or less in HSE06-D3(BJ) and RPBE (under 1%), and by 0.031 eV in rev-vdW-DF2 (3%). In the 38 quickest of 64 cases that were repeated whole, r²SCAN+rVV10's values differed by a median 0.013 eV (1%). But three of those searches ended with another path or site, and had values up to fourfold, or 1.5 eV, apart. RPBE has no dispersion term, so can put a state that dispersion binds, as it does a large adsorbed molecule, far too high. The methods' agreement is therefore also counted without it."], "members": [{"member": "Al (monomer)", "note": "Its own record lists a doubt.", "r²SCAN+rVV10": -4.72, "HSE06-D3(BJ)": -5.04, "rev-vdW-DF2": -4.44, "RPBE": -3.03}, {"member": "B", "r²SCAN+rVV10": -4.44, "HSE06-D3(BJ)": -4.61, "rev-vdW-DF2": -4.11, "RPBE": -2.82}], "agreement": {"margin": 0.03, "all methods but RPBE": {"on_each_member's_sign": {"agree": 2, "disagree": 0}, "on_each_pair's_order": {"agree": 1, "disagree": 0}}, "all methods": {"on_each_member's_sign": {"agree": 2, "disagree": 0}, "on_each_pair's_order": {"agree": 1, "disagree": 0}}, "HSE06-D3(BJ) against r²SCAN+rVV10": {"on_each_member's_sign": {"agree": 2, "disagree": 0}, "on_each_pair's_order": {"agree": 1, "disagree": 0}, "mean_difference": -0.245, "mean_absolute_difference_as_percent_of_the_mean_size": 5.3, "mean_absolute_difference_in_changes_between_members_as_percent_of_their_mean_size": 53.6}, "rev-vdW-DF2 against r²SCAN+rVV10": {"on_each_member's_sign": {"agree": 2, "disagree": 0}, "on_each_pair's_order": {"agree": 1, "disagree": 0}, "mean_difference": 0.305, "mean_absolute_difference_as_percent_of_the_mean_size": 6.7, "mean_absolute_difference_in_changes_between_members_as_percent_of_their_mean_size": 17.9}, "RPBE against r²SCAN+rVV10": {"on_each_member's_sign": {"agree": 2, "disagree": 0}, "on_each_pair's_order": {"agree": 1, "disagree": 0}, "mean_difference": 1.66, "mean_absolute_difference_as_percent_of_the_mean_size": 36.1, "mean_absolute_difference_in_changes_between_members_as_percent_of_their_mean_size": 25.0}}}]}